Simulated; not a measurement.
{"fragment": "AlCl3", "formula": "AlCl3", "covered_by": "Ta*, 25 in the cell, or 17.9 a nm²", "face": "Al₃Ta(110)", "about": "Part of a network of reactions for the thermal atomic layer deposition of Al3Ta on itself. The slab was cut from the crystal at rev-vdW-DF2's lattice (a = 3.846, c = 8.550 Å), and is 8.1 Å thick, with its lowest 57% of atoms held and Al outermost. In rev-vdW-DF2 it had the lowest surface energy of 23 endings of 9 low-index faces that aren't polar, each in its smallest cell, at chemical potentials midway between those of the film's equilibria with its two neighbouring solids. In rev-vdW-DF2's tests of this slab with Cl, CO and an adatom, a finer k-mesh than the energies' moved an energy of adsorption by up to 0.01 eV (0.7%), a wider cell (where the site was the same) by 0.01 eV (0.6%), and more held layers by 0.04 eV (2.3%), where the percentages are of those energies' mean size.", "method": "Plane-wave PAW DFT in our DFT code. rev-vdW-DF2 made the structures and vibrations, from starts that learned potentials proposed, and r²SCAN+rVV10, optB88-vdW and RPBE are single points on those structures. optB88-vdW is close kin to rev-vdW-DF2, so their agreement shows little. RPBE has no dispersion, so it binds large fragments too weakly, to the slab and to each other. A star marks what is adsorbed. Energies are electronic, with no zero-point energy unless they say so. PET-MAD ran with D3 dispersion. The slab is Al66Ta18, with its lowest 48 atoms held, in a cell of 1.40 nm² by 27.5 Å, with a dipole correction. Its k-mesh is 2×2 shifted for structures and 3×3 for energies, which are extrapolated from a Gaussian smearing of 0.2 eV. Each energy had a search for lower electronic states. rev-vdW-DF2's also tested for a magnet, and the other methods have spin only where it found one. In a bond or a structure the slab's atoms are marked (s) and the layer's (l), and z is from the slab's highest atom under the layer alone. Atoms count as bonded within 1.22 times the sum of their covalent radii plus 0.1 Å, and hollows of different stacking aren't told apart. The layer serves as the surface. Its atoms stay near their places in the lowest arrangement found in which all touch the slab, and none of the slab's moves by over about 1.8 Å. Each energy is taken against that layer alone. Whatever the equation names is added to the whole layer. Whether such a layer would form, or last at a process's temperature, isn't tested here.", "the_layer_alone_in_rev-vdW-DF2": {"copies_by_their_bonds": {"Ta to 1 Al": 11, "Ta to 4 Al and 1 Ta": 6, "Ta to 5 Al": 6, "Ta to 2 Al": 2}, "contacts_of_bonding_length_between_copies": {"Ta–Ta": 77}, "it_rebuilds_the_face": "It moves atoms of the slab by up to about 1.1 Å."}, "known_errors": ["Against 9 binding energies of H, O and small molecules on Ru, Rh and Ir, derived from measurements, the mean absolute error was 0.33 eV (29% of the mean size) in rev-vdW-DF2, 0.49 (43%) in r²SCAN+rVV10, 0.33 (29%) in optB88-vdW and 0.29 (25%) in RPBE. In rev-vdW-DF2, all of them were too strong. RPBE's error is mostly that of NH₃ and two alkanes, which it binds too weakly or not at all. In rev-vdW-DF2, 7 differences between them of over 0.2 eV (0.61 on average) were 25% off, and 100% had the right sign. So rev-vdW-DF2 missed our pass mark (0.2 eV and 25%, with differences under 50% off and 85% right in sign). Trends between faces are barely tested. No measured case had a halogen, a precursor or a large ligand, or was on Mo or a compound.", "In all 26 whole reactions that were checked against tabulated enthalpies (of metal halides, carbonyls and RuO₄), all four methods put the way from the gaseous precursor to the film too far uphill, by a mean 1.6 to 1.9 eV a molecule (47% to 57% of the mean size). Their spread doesn't show this error, and how it's shared among the steps is unknown.", "That check is of clean faces. Among spectators only two values were checked, water's binding among O on Ru and CO's barrier to burning among O on Rh (with 0.44 of a layer, against the measured 0.5), and the mean absolute error was 0.18 eV (20% of the mean size) in rev-vdW-DF2, 0.33 (37%) in r²SCAN+rVV10, 0.18 (21%) in optB88-vdW and 0.27 (30%) in RPBE. These are too few for a pass.", "A lower arrangement may exist. A fragment that is no step's reactant has seldom had such a start.", "Of 161 random states and tops on covered faces, a search twice as long from another seed found one lower by over 0.1 eV for 29 (18%), by 1.12 eV at most, and only a higher one for 25. It found one for 1 of the 2 that had none.", "In 14 random cases with no spin in the narrower cells, VASP's r²SCAN+rVV10 gave the saddles' heights over their two ends within 0.008 eV of this program's on average (1.0% of their mean size), and 0.04 eV at worst."], "search": "The learned potential PET-MAD relaxed 112 starts, and then 64 changes to the lowest. The starts brought the free molecule down onto the layer, and as that could bond its centre to the surface, 48 more were docked. Another learned potential relaxed the lowest again, with more starts. DFT relaxed 3 of the proposed structures.", "outcome": "No minimum was found in which it and the layer both stay whole. In rev-vdW-DF2 the lowest of the starts that broke gave AlCl* + 2 Cl*.", "run_times": ["a search for a fragment's layers with the learned potential PET-MAD (114 atoms): 4,065 s on 16 vCPUs (AMD EPYC).", "anneals by molecular dynamics, and relaxations with a learned potential, and not DFT (109 atoms): 120 s on one shared H100.", "relaxations with a learned potential, and not DFT, 2 runs (109 to 113 atoms): 1 to 20 s each on one shared H100.", "rev-vdW-DF2 relaxation of a slab in our DFT code, 4 runs (109 to 113 atoms): 452 to 727 s each on 16 vCPUs (AMD EPYC, Intel Xeon).", "rev-vdW-DF2 single point on a slab in our DFT code, with a search for lower electronic states, 3 runs (109 atoms): 120 to 789 s each on 16 vCPUs (AMD EPYC, Intel Xeon).", "a search for a fragment's poses with the learned potential PET-MAD (113 atoms): 1,587 s on 16 vCPUs (Intel Xeon).", "r²SCAN+rVV10 single point on a slab in our DFT code, with a search for lower electronic states (109 atoms): 425 s on 16 vCPUs (AMD EPYC).", "optB88-vdW single point on a slab in our DFT code, with a search for lower electronic states (109 atoms): 207 s on 16 vCPUs (Intel Xeon).", "RPBE single point on a slab in our DFT code, with a search for lower electronic states (109 atoms): 157 s on 16 vCPUs (Intel Xeon)."]}